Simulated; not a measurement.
{"formula": "Tb3Fe5O12", "space_group": "Ia-3d", "property": "the elastic constants, and the bulk, shear and Young's moduli", "method": {"name": "small strains, starting from the crystal as relaxed in PBE+D3", "program": "our DFT code", "run_in": "PBE+D3", "as_run": ["Our DFT code strained the relaxed crystal, in PBE+D3."], "in_general": "The cell is strained slightly along each independent direction, its atoms are relaxed, and the elastic constants are read from the stresses, in the ground state's own method and magnetic order. The moduli are Hill's means for a dense polycrystal at 0 K. They say how a perfect crystal gives at first, and nothing of when it yields or breaks. Our DFT code, VASP or ABINIT gives the forces and stresses, and our own scripts fit the constants to them. Outside our DFT code they also relax the atoms, and they correct VASP's stress for its cutoff.", "caveats": ["Our PAW files hold the 4f electrons of Tb in the core, as those of a trivalent ion, so its 4f moments and levels are left out unless a method treats that shell by name."]}, "notes": ["Our DFT code strained the relaxed crystal, in PBE+D3."], "values": {"bulk_modulus_in_GPa": 154, "shear_modulus_in_GPa": 68, "Young's_modulus_in_GPa": 178}, "structure": {"cell": {"a": 12.375}, "sites": [["Tb", "24c", 0.125, 0, 0.25], ["Fe", "16a", 0, 0, 0], ["Fe", "24d", 0.375, 0, 0.25], ["O", "96h", 0.0279, 0.0566, 0.65]], "relaxed_in": "PBE+D3", "starting_structure": "a measured one from the Crystallography Open Database"}, "notes_on_the_results": {"notes": ["Elastic constants in GPa (atoms relaxed under strains of about 1%): C₁₁ = 246, C₁₂ = 108, C₄₄ = 67.3.", "A polycrystal, by Hill's mean: bulk modulus 154 GPa, shear modulus 68.0 GPa, Young's modulus 178 GPa, Poisson's ratio 0.31."]}, "run_times": {"this_calculation": ["Our DFT code, PBE+D3 relaxation in a fixed cell for the elastic constants, 3 runs (80 atoms, 4×4×4 k-mesh, spin-polarised): from 68 s (1 step) to 14 min (6 steps) on 16 vCPUs (AMD EPYC), summing to 25 min."]}}